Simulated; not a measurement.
{"formula": "NaVO(PO4)", "space_group": "P2_1/c", "property": "band gap and magnetic moments under pressure", "method": {"name": "r²SCAN+U (U = 1 eV on V), from cells of slightly less and more volume with the shape and atoms relaxed, at 0 K", "program": "dft", "known_error": "In our tests of r²SCAN on nine mostly stiff crystals without moments, the gap's dE/d ln V was on average 1.0 eV from the measured one and its dE/dP 7 meV per GPa, though a soft crystal's error per GPa can be many times that, and those tests say nothing of a magnet's slopes."}, "notes": ["The remaining notes are on the crystal's structure and ground state.", "r²SCAN+U can choose the wrong magnetic order, or give one to a crystal that really has none.", "A U can give moments to a compound with one d electron that really has none, as it does the metal SrVO₃, and VO₂, whose ions really pair."], "values": {"gap_slope_with_pressure_meV_per_GPa": -17.7, "gap_slope_with_log_volume_eV": 1.68, "least_direct_gap_slope_with_log_volume_eV": 1.56, "log_moment_slope_with_log_volume": 0.32, "hydrostatic_bulk_modulus_GPa": 94.9}, "structure": {"cell": {"a": 6.525, "b": 8.452, "c": 7.029, "beta": 114.88}, "sites": [["Na", "4e", 0.2447, 0.0842, 0.221], ["V", "4e", 0.2542, 0.7608, 0.477], ["P", "4e", 0.2497, 0.0672, 0.7485], ["O", "4e", 0.0623, 0.1724, 0.5914], ["O", "4e", 0.1549, 0.5376, 0.3736], ["O", "4e", 0.2482, 0.6825, 0.7495], ["O", "4e", 0.3564, 0.5361, 0.1325], ["O", "4e", 0.4278, 0.1818, 0.8987]], "relaxed_in": "r²SCAN+U (U = 1 eV on V)", "starting_structure": "a measured one from the Crystallography Open Database"}, "ground_state": {"method": "r²SCAN+U", "program": "dft", "energy_above_hull_meV_per_atom": 0, "band_gap_eV": 1.44, "magnetic_order": "antiferromagnetic"}, "notes_on_the_results": {"notes": ["With 2% less and more volume (steps of 0.02 in ln V), and the shape and atoms relaxed, in the same magnetic order, the pressure changes by +2.00 and −1.80 GPa, which is a bulk modulus of 94.9 GPa. Each 1% of volume changes a by 0.47%, b by 0.18% and c by 0.47%, and the angles too.", "The r²SCAN+U gap changes by −35 meV when squeezed and by +32 meV when stretched, so dE/d ln V is 1.68 eV and dE/dP is −17.7 meV per GPa.", "The least direct gap changes by −31 meV when squeezed and by +32 meV when stretched, so its dE/d ln V is 1.56 eV and its dE/dP is −16.4 meV per GPa.", "The integral of the spin density's size, which is 0.16 μB per atom, changes by −0.63% when squeezed and by +0.63% when stretched, so d ln m/d ln V is 0.32."]}, "run_times": {"this_property": ["r²SCAN+U relaxation in a fixed cell, 9 runs (32 atoms, 120 k-points, spin-polarised): from 74 s (2 steps) to 2.9 min (7 steps) on 16 vCPUs (AMD EPYC), summing to 19 min.", "r²SCAN+U single point with band energies, 3 runs (32 atoms, 120 k-points, spin-polarised): from 58 s to 77 s (both of those: bands at 56 k-points) on 16 vCPUs (AMD EPYC), summing to 3.4 min.", "Together these used 5.9 vCPU-hours."]}}